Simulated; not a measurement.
{"formula": "LaPdAu4", "space_group": "F-43m", "property": "plasma frequency and Fermi velocity", "method": {"name": "r²SCAN", "program": "The DFT code and BoltzTraP2 26.3.1", "known_error": "In our tests on 28 metals, its plasma frequencies missed the measured ones by 13% in the median and were mostly too high, most of all in the magnets Fe and FeSn, at 1.7 and 2.6 times the measured."}, "notes": ["BoltzTraP2 interpolated the bands from 969 irreducible k-points. The sums over the Fermi surface are at 300 K, without spin–orbit coupling. The plasma frequency is Drude's, unscreened. All electrons are taken to have one mean free path λ, which isn't calculated. Correlations that make electrons heavier are left out."], "structure": {"cell": {"a": 7.826}, "sites": [["La", "4a", 0, 0, 0], ["Pd", "4c", 0.25, 0.25, 0.25], ["Au", "16e", 0.6242, 0.6242, 0.6242]], "relaxed_in": "r²SCAN", "starting_structure": "a calculated one from the Alexandria database"}, "values": {"plasma_frequency_eV": 4.35, "rms_fermi_velocity_1e5_m_per_s": 4.83, "resistivity_times_mean_free_path_1e-16_ohm_m2": 14.3}, "ground_state": {"method": "r²SCAN", "program": "dft", "energy_above_hull_meV_per_atom": 82, "magnetic_order": "none"}, "notes_on_the_results": {"notes": ["On their own k-mesh, these sums have 0.62 states per eV and atom at the Fermi level."]}, "run_times": {"this_property": ["r²SCAN single point with band energies, 3 runs (6 atoms, 7×7×7 k-mesh): from 17 s (bands at 35 k-points) to 34 s (bands at 165 k-points) on 4 vCPUs (Intel Xeon), summing to 74 s.", "r²SCAN single point with band energies, 6 runs (6 atoms, 7×7×7 k-mesh): from 13 s (bands at 413 k-points) to 25 s (bands at 969 k-points) on 16 vCPUs (Intel Xeon), summing to 1.9 min.", "BoltzTraP2, band interpolation and Boltzmann transport, 5 runs (6 atoms, 4 bands): from 6 s (165 irreducible k-points) to 22 s (969 irreducible k-points) on 4 vCPUs (AMD EPYC), summing to 51 s.", "Together these used 39 vCPU-minutes."]}}